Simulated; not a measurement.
{"formula": "Li2Ca", "space_group": "Fd-3m", "property": "surface energy and work function", "of": {"face": "(1 1 0)", "termination": "half a plane of Li, with LiCa at 1.56 Å beneath it as cut"}, "method": {"name": "r²SCAN on a slab", "program": "dft", "known_error": "In our r²SCAN tests, work functions were 0.2 eV too low on average and up to 0.7 (37 faces of 16 crystals), and five elements' mean surface energies within 21% of measurement; compounds' are untested."}, "notes": ["The surface stress is rough: in our test on one face of a metal, it went from 0.8 to 1.9 N/m with the mesh and the thickness.", "The cut leaves half of one plane on each side, and a face that ends in a whole plane can have very different values.", "The cut breaks 25.5 Li–Ca (3.65 Å), 10.9 Li–Li (3.11 Å) and 3.6 Ca–Ca (3.81 Å) bonds per nm², for the two new faces together.", "The slab is bare and stoichiometric. A learned potential (PET-OMat) chose its cut and starting positions, from which r²SCAN relaxed it. A reconstruction may have been missed, and no other thickness was tried."], "structure": {"origin_choice": 2, "cell": {"a": 8.808}, "sites": [["Li", "16c", 0, 0, 0], ["Ca", "8b", 0.375, 0.375, 0.375]], "relaxed_in": "r²SCAN", "starting_structure": "a measured one from the Crystallography Open Database", "slab": {"atoms": 30, "thickness_A": 15.6, "surface_cell": {"a": 6.23, "b": 8.81, "gamma": 90.0}}}, "values": {"surface_energy_J_per_m2": 0.54, "work_function_eV": 2.92, "tensile_surface_stress_averaged_over_directions_N_per_m": 0.2, "outer_atoms_move_out_from_slab_middle_A": {"Li": -0.06}}, "ground_state": {"method": "r²SCAN", "program": "dft", "energy_above_hull_meV_per_atom": 0, "magnetic_order": "none"}, "notes_on_the_results": {"notes": ["Another cut of this face gives 0.54 J/m², as the mean of its two sides."]}, "run_times": {"this_property": ["The learned potential PET-OMat, first guess at the structure, which DFT may not use (6 atoms): 7 s on 4 vCPUs (AMD EPYC).", "The learned potential PET-OMat, screening and relaxations of candidate slabs, 4 runs (at most 112 atoms): from 37 s (1 face) to 86 s (7 faces) on 16 vCPUs, summing to 3.5 min.", "r²SCAN relaxation in a fixed cell, 7 runs (cell with vacuum): from 14 s (18 atoms, 36 k-points, 3 steps) to 53 s (36 atoms, 24 k-points, 4 steps) on 16 vCPUs (AMD EPYC), summing to 4.3 min.", "r²SCAN single point, 9 runs: from 11 s (18 atoms, 81 k-points, cell with vacuum) to 59 s (36 atoms, 54 k-points, cell with vacuum) on 16 vCPUs, summing to 5.0 min.", "r²SCAN single point, 3 runs (6 atoms): from 24 s (1,053 k-points) to 27 s (1,323 k-points) on 4 vCPUs (AMD EPYC), summing to 76 s.", "Together these used 3.5 vCPU-hours.", "These runs were for 7 cuts of its faces together."]}}